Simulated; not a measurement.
{"formula": "YN", "space_group": "Fm-3m", "property": "large polarons", "method": {"name": "r²SCAN, by Fröhlich's model and Feynman's solution of it, from the band masses, the Born charges and the vibrations at Γ", "program": "dft", "known_error": "In our tests on six simple semiconductors and halides, the electrons' coupling lay within 20% of the value that follows from measurements in five (listed by Devreese, arXiv:cond-mat/0004497) and was half of it in CuCl (whose measured phonon we took from memory), and holes, edges of d or f bands and compounds of Pb, Bi or Po weren't tested."}, "notes": ["In our runs in r²SCAN the transverse optical mode of such rare-earth nitrides was soft, and imaginary in LaN, NdN and SmN, whose measured structures are cubic. Other calculations also find cubic LaN unstable at 0 K, but stable at 500 K (Chen et al., arXiv:2104.12879). So the real mode may be much stiffer at room temperature, and any value that rests on it is doubtful.", "Masses are in electron masses, at the polar phonons' energy from each band edge, and α is the Fröhlich coupling. The model leaves out short-range forces, which can trap a carrier whatever its α."], "caution": "Some of these results are doubtful; see the notes after them.", "structure": {"cell": {"a": 4.896}, "sites": [["Y", "4a", 0, 0, 0], ["N", "4b", 0.5, 0.5, 0.5]], "relaxed_in": "r²SCAN", "starting_structure": "a measured one from the Crystallography Open Database"}, "values": {"electron_frohlich_coupling": 0.66, "electron_polaron_binding_meV": 45, "electron_polaron_mass_m_e": 0.26, "hole_frohlich_coupling": 0.94, "hole_polaron_binding_meV": 65, "hole_polaron_mass_m_e": 0.63, "mean_longitudinal_polar_phonon_meV": 68}, "ground_state": {"method": "r²SCAN", "program": "dft", "energy_above_hull_meV_per_atom": 0, "magnetic_order": "none"}, "notes_on_the_results": {"notes": ["ε∞ is 9.56 and ε₀ is 79.0, and 1/ε∞ − 1/ε₀, as a mean over directions, is 0.0919. The longitudinal polar modes that screen most lie at about 68 meV.", "Electrons, at X: the conductivity mass is 0.22, and α uses ⟨√m⟩² = 0.26. Summed over the polar modes, α is 0.66, and with a mean phonon of 68 meV the length √(ħ/2mω) is 14.7 Å. The polaron is bound by 45.4 meV, and its mass is 0.26. With the band's anisotropy, the coupling is taken to add to the polaron's mass as α = 0.80 would in a round band. By direction and band, the masses run from about 0.15 to 1.0 or more, so one mass stands for them only roughly.", "Holes, at Γ: the conductivity mass is 0.53, and α uses ⟨√m⟩² = 0.52, over 3 bands. Summed over the polar modes, α is 0.94, and with a mean phonon of 68 meV the length √(ħ/2mω) is 10.3 Å. The polaron is bound by 65.0 meV, and its mass is 0.63. By direction and band, the masses run from about 0.18 to 1.1 or more, so one mass stands for them only roughly.", "With so narrow a calculated gap, ε∞ and a light band's mass can be far off, and the polarons' values with them.", "The remaining notes are on the crystal's structure and ground state.", "At its size, the gap in r²SCAN is typically 20 to 40% too narrow, by our tests, and can be under half the real one."]}, "run_times": {"this_property": ["r²SCAN DFPT Γ-point phonons, permittivity and Born charges with their ground state (2 atoms, 9×9×9 k-mesh, 12×12×12 k-mesh for the field's response in a reduced basis): 40 s on 4 vCPUs (Intel Xeon).", "r²SCAN single point with band energies, 2 runs (2 atoms, 9×9×9 k-mesh): 1 s (bands at 49 k-points) and 2 s (bands at 56 k-points) on 4 vCPUs.", "Together these used 2.9 vCPU-minutes."]}}